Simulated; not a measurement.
{"formula": "CaSnO2S", "space_group": "P4mm", "property": "spin–orbit splittings at the band edges", "method": {"name": "r²SCAN with spin–orbit coupling", "program": "dft", "known_error": "In our tests on 11 semiconductors with no atom heavier than tellurium, r²SCAN's split-off energies were typically 5% under the measured ones (in Carrier and Wei, arXiv:cond-mat/0403409), while its gaps are usually too narrow, and its spin splittings have had only one test against measurement (Sakano et al., arXiv:1205.3005)."}, "notes": ["The bands, and so the gap, were made self-consistent with spin–orbit coupling, with no atom moved.", "The remaining notes are on the crystal's structure and ground state.", "The gap in r²SCAN is typically 20 to 30% too narrow, by our tests."], "values": {"r²SCAN_gap_without_the_coupling_eV": 1.19, "r²SCAN_gap_with_the_coupling_eV": 1.2, "valence_top_at": "X", "conduction_bottom_at": "Γ", "valence_spin_splitting_meV": 0, "valence_spin_splitting_coefficient_α_eV_Å": "under 0.05", "conduction_spin_splitting_meV": 0, "conduction_spin_splitting_coefficient_α_eV_Å": 0.11}, "structure": {"cell": {"a": 3.842, "c": 5.791}, "sites": [["Ca", "1a", 0, 0, 0], ["Sn", "1b", 0.5, 0.5, 0.3708], ["O", "2c", 0.5, 0, 0.2438], ["S", "1b", 0.5, 0.5, 0.7784]], "relaxed_in": "r²SCAN", "starting_structure": "a calculated one from the Open Quantum Materials Database"}, "ground_state": {"method": "r²SCAN", "program": "dft", "energy_above_hull_meV_per_atom": 22, "magnetic_order": "none"}, "notes_on_the_results": {"notes": ["Without the coupling, neither edge is a threefold level that lies clear of the other bands, so no split-off energy is given.", "Spins at the valence edge: the band's two branches lie within 1 meV of each other. Near X they have no splitting that is linear in k, or one with a coefficient under 0.05 eV Å. The fit gives about 0.006, which is too small to be resolved here.", "Spins at the conduction edge: the band's two branches lie within 1 meV of each other. Near Γ they part by 2αk, with a linear coefficient α of 0.11 eV Å across [0 0 1] and next to nothing along it. The spins circle round the point at right angles to k, in Rashba's pattern. Their component along any one axis makes up at most 50% of their squared length, with each direction of k weighted by its splitting squared. Rashba's pattern makes up 100% of the spins' squared length, with the same weights."]}, "run_times": {"this_property": ["r²SCAN+SOC single point with band energies (5 atoms, 100 k-points, with a search for the band edges over many further k-points): 11 s on 16 vCPUs (AMD EPYC)."]}}